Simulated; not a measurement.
{"formula": "Hf4CoGe", "space_group": "I422", "property": "orbital make-up of the electronic states", "method": {"name": "r²SCAN, with Löwdin's projections of the states", "program": "our DFT code", "known_error": "In our tests on 61 crystals, our DFT code and VASP agreed within 0.05 eV on a centre and 1 point on a share nine times in ten, but another choice of orbitals often changes a share by 10 to 60% of itself, and typically moves a centre by 0.1 eV, or by 0.3 for an early metal's d and 0.7 for a metal's p."}, "notes": ["Our DFT code projects the states on free atoms' orbitals, made orthogonal by Löwdin's method, and our own script averages over energy, so counts and shares are approximate.", "A shell's centre is the mean energy of the middle 80% of its filled states, over all its element's atoms, and its marks are the means around their 10% and 90% points. Its count includes its share of the bonds, so a formally empty shell has one too.", "Energies are from the Fermi level, and states are counted down to −12 eV, or −17 for Hf 5d, Ge 4s and Ge 4p. A shell may have gaps between its marks, so its centre is a mean and needn't be a level. Weight in a distant band can pull a mark far out, and the centre too.", "Densities of states are of both spins, and are converged to about 5%, except beside narrow peaks and in dips. Those at the Fermi level are averaged over about 0.1 eV, so beside a steep edge they take in its tail.", "The rest of the states lies in shells that aren't named, such as most elements' outer s, or in no orbital, as between the atoms. Most metals' empty p shells aren't projected on, so their neighbours' counts and shares take in part of that weight.", "These states are calculated without spin–orbit coupling, which would split Hf 5d.", "The remaining notes are on the crystal's structure and ground state.", "r²SCAN puts the magnetic metals Cr, Fe and Co too low in energy beside many of their compounds, so one that has been made can seem unstable, most of all where that element is among its competing phases.", "r²SCAN can give a metal moments that are too large, or that the real one lacks, and can choose the wrong order."], "caution": "The crystal's structure or ground state is in some doubt; see the notes after the results.", "values": {"filled_shells": {"Hf 5d": {"electrons_per_atom": 3.1, "centre_eV": -1.77, "lower_mark_eV": -4.6, "upper_mark_eV": -0.4}, "Co 3d": {"electrons_per_atom": 7.8, "centre_eV": -2.23, "lower_mark_eV": -3.5, "upper_mark_eV": -0.8}, "Ge 4s": {"electrons_per_atom": 1.3, "centre_eV": -9.41, "lower_mark_eV": -10.2, "upper_mark_eV": -5.3}, "Ge 4p": {"electrons_per_atom": 3.2, "centre_eV": -3.38, "lower_mark_eV": -5.6, "upper_mark_eV": -1.2}}, "states_at_the_fermi_level_per_eV_per_atom": 0.69, "mean_states_per_eV_per_atom_in_ranges_from_the_fermi_level": {"−1.5 to 0 eV": 1.01, "−0.3 to 0 eV": 0.64, "0 to 0.3 eV": 1.15, "0 to 1.5 eV": 0.76}, "shares_at_the_fermi_level_percent": {"Hf 5d": 77, "Co 3d": 11, "Ge 4p": 2, "the rest": 10}, "states_at_the_fermi_level_per_eV_per_atom_of_its_element": {"Hf 5d": 0.79, "Co 3d": 0.45, "Ge 4s": 0.006, "Ge 4p": 0.099}}, "structure": {"cell": {"a": 6.449, "c": 5.38}, "sites": [["Hf", "8j", 0.1616, 0.6616, 0.25], ["Co", "2a", 0, 0, 0], ["Ge", "2b", 0, 0, 0.5]], "relaxed_in": "r²SCAN", "starting_structure": "a calculated one from the Open Quantum Materials Database"}, "ground_state": {"method": "r²SCAN", "program": "our DFT code", "energy_above_hull_meV_per_atom": 82, "magnetic_order": "antiferromagnetic"}, "notes_on_the_results": {"notes": ["Within 1.5 eV of the Fermi level the density of states, per eV and atom and averaged over about 0.1 eV, is highest (1.27) at −0.75 eV. It stays above half of that from −2.98 to −0.18 eV, which reaches beyond those 1.5 eV. Within 1.5 eV of the Fermi level it is lowest (0.29) at +1.00 eV.", "The remaining notes are on the crystal's structure and ground state.", "Another structure of this formula, one from Alexandria in space group P4/mcc, lies 13 meV per atom below the crystal."]}, "run_times": {"this_property": ["Our DFT code, r²SCAN single point with density of states (24 atoms, 6×6×6 k-mesh, 10×10×10 k-mesh for the density of states, spin-polarised): 4.9 min on 16 vCPUs (AMD EPYC)."]}}